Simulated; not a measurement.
{"formula": "VMo2Cr3", "space_group": "Cmmm", "property": "magnetic ground state among collinear orders", "method": {"name": "r²SCAN", "program": "dft", "known_error": "On metals of V to Ni other than oxides and halides in our tests, it told rightly whether a magnet has a net moment or is an antiferromagnet in 82 of 96, made strong magnets' net moments 14% too large on average, and gave moments to 13 of 22 that have no magnetic order. Its competing phases and elements may have used any of our builds. Put on one zero, their energies agreed within 0.13 meV per atom in nine of ten, but about one magnetic run in fifty ended in another state."}, "notes": ["The moments are spins alone, and a site's is that within a sphere whose radius is about 0.4 of its atom's shortest bond.", "A label such as Cr1 counts that element's sites, in the structure's order.", "Moments that are too large can reverse the polarisation's sign, as they do in iron.", "r²SCAN puts the magnetic metals Cr, Fe and Co too low in energy beside many of their compounds, so one that has been made can seem unstable, most of all where that element is among its competing phases.", "In our tests r²SCAN made most magnetic metals' net moments too large, a few by over half. A weak moment can be several times too large, and even a large one may not be real."], "caution": "Some of these results are doubtful; see the notes after them.", "structure": {"cell": {"a": 4.231, "b": 12.666, "c": 2.992}, "sites": [["V", "2a", 0, 0, 0], ["Mo", "4i", 0, 0.3351, 0], ["Cr", "2c", 0.5, 0, 0.5], ["Cr", "4j", 0, 0.1657, 0.5]], "relaxed_in": "r²SCAN", "starting_structure": "a calculated one from the Alexandria database"}, "values": {"magnetic_order": "ferrimagnetic", "kind_of_order_is_decided_in_this_method": true, "net_moment_μB_per_formula_unit": 0.79, "magnetisation_T": 0.11, "site_moments_μB": {"V": -1.15, "Mo": -0.59, "Cr1": 1.24, "Cr2": 1.1}, "spin_polarisation_at_fermi_level_percent": -31, "list_of_orders": [{"order": "the ground state's order (spins opposed in all of the Cr1–Mo pairs at 2.57 Å and all of the Cr2–Mo pairs at 2.62 Å)", "energy_meV_per_magnetic_atom": 0}, {"order": "spins opposed in all of the Cr1–Mo pairs at 2.57 Å and none of the Cr2–Mo pairs at 2.62 Å (0.8 μB on V, 0.2 μB on Mo and 0.6 to 0.8 μB on Cr)", "energy_meV_per_magnetic_atom": 38}, {"order": "no moments", "energy_meV_per_magnetic_atom": 44}]}, "ground_state": {"method": "r²SCAN", "program": "dft", "energy_above_hull_meV_per_atom": 153}, "notes_on_the_results": {"notes": ["By their coarse meshes of k-points, the list's energies can be several meV off.", "The polarisation is averaged over about 0.1 eV, and is negative since it favours the minority spin.", "Spins are opposed in all of the Cr2–V pairs at 2.58 Å and in all of the Cr1–V pairs at 2.59 Å.", "This is the lowest state found from 46 collinear starts. The list's distances and energies, per V or Cr atom, are from rougher runs with fewer k-points, on the structure relaxed from parallel spins. Some spins of a parallel start turned over by themselves, so there is no relaxed parallel state to compare with."]}}